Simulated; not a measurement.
{"formula": "BiMnO(AsO4)", "space_group": "P-1", "property": "altermagnetism and spin splitting", "method": {"name": "r²SCAN+U (U = 1.7 eV on Mn)", "program": "dft", "known_error": "Its classing of a given order agreed with a second analysis for all 137 antiferromagnets in our tests, so it is as sure as the calculated order and structure."}, "notes": ["The values leave out spin–orbit coupling.", "The remaining notes are on the crystal's structure and ground state.", "In our tests on oxides of divalent Mn or Ni, the gap in r²SCAN with a U was mostly too narrow, by up to 1.8 eV.", "With spin–orbit coupling a gap in r²SCAN+U is usually too narrow, so it needn't be nearer the real one than the gap without.", "r²SCAN+U can choose the wrong magnetic order, or give one to a crystal that really has none."], "caution": "The crystal's structure or ground state is in some doubt; see the notes after the results.", "structure": {"cell": {"a": 5.383, "b": 6.922, "c": 6.917, "alpha": 109.42, "beta": 96.45, "gamma": 109.05}, "sites": [["Bi", "2i", 0.0881, 0.027, 0.2565], ["Mn", "2i", 0.3269, 0.7159, 0.8669], ["As", "2i", 0.3489, 0.6193, 0.3224], ["O", "2i", 0.0967, 0.3752, 0.2828], ["O", "2i", 0.2218, 0.7245, 0.1637], ["O", "2i", 0.2637, 0.0469, 0.003], ["O", "2i", 0.3679, 0.407, 0.7397], ["O", "2i", 0.429, 0.7917, 0.5819]], "relaxed_in": "r²SCAN+U (U = 1.7 eV on Mn)", "starting_structure": "a calculated one from the Materials Project"}, "values": {"is_altermagnet": false, "largest_spin_moment_within_a_sphere_μB": 4.22}, "ground_state": {"method": "r²SCAN+U", "program": "dft", "energy_above_hull_meV_per_atom": 0, "magnetic_order": "antiferromagnetic"}, "notes_on_the_results": {"notes": ["In the calculated order, spins are parallel out to 4.72 Å, and opposed in all of the Mn–Mn pairs at 4.79 Å and in none at 5.11 Å. The real crystal's pattern can be another.", "It isn't an altermagnet, since a translation takes one spin's atoms to the other's, which makes the two spins' bands the same at every k-point. None of the orders that were searched is one.", "The remaining notes are on the crystal's structure and ground state.", "The ground state's band edges weren't searched for again with spin–orbit coupling, so its gap with that may be too wide."]}}